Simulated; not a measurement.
{"step": "Ta(N(CH3)2)2(NH)* → Ta(N(CH3)2)2* + NH*", "face": "ε-TaN(10-11)", "about": "Part of a network of reactions for the thermal atomic layer deposition of TaN on itself. The slab was cut from the crystal at rev-vdW-DF2's lattice (a = 5.210, c = 2.913 Å), and is 9.2 Å thick, with its lowest 58% of atoms held and N outermost. In rev-vdW-DF2 it had the lowest surface energy of 12 endings with the film's own formula, of 4 low-index faces that aren't polar, each in its smallest cell. In rev-vdW-DF2's tests of this slab with Cl, CO and an adatom, a finer k-mesh than the energies' moved an energy of adsorption by up to 0.02 eV (0.7%), a wider cell (where the site was the same) by 0.006 eV (0.3%), and more held layers by 0.03 eV (1.1%), where the percentages are of those energies' mean size. Vibrations are taken on a rigid slab, so by the reduced mass the stretch of a bond to one of its N, other than H's, can be a quarter or more too low. The film is taken to be this form of the crystal, though it may grow in another, or be amorphous.", "method": "Plane-wave PAW DFT in our DFT code. rev-vdW-DF2 made the structures and vibrations, from starts that learned potentials proposed, and r²SCAN+rVV10, optB88-vdW and RPBE are single points on those structures. optB88-vdW is close kin to rev-vdW-DF2, so their agreement shows little, and RPBE has no dispersion, so it binds large fragments too weakly. A star marks what is adsorbed. Each fragment is alone in its cell on a clean face, where a film that grows is crowded and rough. Energies are electronic, with no zero-point energy unless they say so. The slab is Ta48N48, with its lowest 56 atoms held, in a cell of 1.12 nm² by 27.5 Å, with a dipole correction. Its k-mesh is 2×2 shifted for structures and 3×3 shifted for energies, which are extrapolated from a Gaussian smearing of 0.2 eV. Each energy had a search for lower electronic states. rev-vdW-DF2's also tested for a magnet, and the other methods have spin only where it found one. Wavenumbers are with the slab held still, so by the reduced mass the stretch of a bond to one of its atoms is too low, by up to about half where that atom is much the lighter. Reactants and products are each at their lowest found, and apart, from runs that aren't among those timed here. Atoms count as bonded within 1.22 times the sum of their covalent radii plus 0.1 Å, and hollows of different stacking aren't told apart.", "search": "The learned potential PET-MAD began 18 scans and 40 guesses with the bonds half made, and refined the lowest, which it also tried at 24 other places. Another learned potential climbed from 32 copies of the lowest tops. DFT tried 2 of the lowest paths, and a lower one may exist. Moves between sites and conformers are taken to be faster than the step. One calculator jumped between all these structures, which is the likely cause of any warning on its trajectory's energy.", "known_errors": ["Against 15 barriers of small molecules on Ru, Rh, Ir and NiAl, derived from measurements (three are those of functionals that match molecular beams, one of them RPBE), the mean absolute error was 0.41 eV (46% of the mean size) in rev-vdW-DF2, 0.50 (55%) in r²SCAN+rVV10, 0.35 (39%) in optB88-vdW and 0.16 (18%) in RPBE. On average rev-vdW-DF2 put the 7 from the gas 0.56 eV (77%) too low, the 5 splittings on the surface 0.29 eV (31%) too low and the 3 recombinations 0.28 eV (22%) too high. In rev-vdW-DF2, 29 differences between them of over 0.2 eV (0.87 on average) were 58% off, and 86% had the right sign. So rev-vdW-DF2 missed our pass mark (0.2 eV and 25%, with differences under 50% off and 85% right in sign). RPBE met it. Trends between faces are barely tested. No measured case had a halogen, a precursor or a large ligand, or was on Mo or a silicide.", "In all 26 whole reactions that were checked against tabulated enthalpies (of metal halides, carbonyls and RuO₄), all four methods put the way from the gaseous precursor to the film too far uphill, by a mean 1.6 to 1.9 eV a molecule (47% to 57% of the mean size). Their spread doesn't show this error, and how it's shared among the steps is unknown.", "A random 162 steps were searched again on PET-MAD alone, about three times as hard and from another seed. In rev-vdW-DF2 its top was over 0.1 eV lower (about 14% of a typical barrier) in 24, and that much higher in 11. Only 10 of the lower ones were converged saddles that lead to the products, and those were at most 0.5 eV lower.", "As a test of the program alone, VASP made r²SCAN+rVV10 single points on the same structures for 1099 steps of smaller fragments without spin. Its barriers differed from our DFT code's by a mean 0.004 eV (0.6% of their mean size), and by at most 0.03."], "outcome": "The top is a saddle that was converged on DFT's forces, with a negative curvature along its mode. DFT relaxations from its two sides gave the structures before and after it. Those could stop at 0.05 eV/Å, so either may be a shelf and no true minimum.", "reaction_energy_eV": {"rev-vdW-DF2": 0.48, "r²SCAN+rVV10": 0.55, "optB88-vdW": 0.53, "RPBE": 0.41, "range": "0.14 eV, 28% of their mean size (0.07 eV without RPBE)", "signs": "agree"}, "in_rev-vdW-DF2": {"apart": {"Ta(N(CH3)2)2(NH)*": "Ta to 1 N and 4 Ta; N to 1 Ta; N to 2 Ta", "Ta(N(CH3)2)2*": "Ta to 2 N and 4 Ta; N to 1 Ta", "NH*": "N to 3 Ta"}, "along_the_path": {"before": {"eV_against_the_top_on_the_structures_mesh": -0.81, "parting_Ta1–N20_Å": 2.14, "bonded": "Ta to 2 N and 4 Ta; N to 1 Ta; N to 2 Ta"}, "top": {"eV_against_the_top_on_the_structures_mesh": 0.0, "parting_Ta1–N20_Å": 3.27, "bonded": "Ta to 2 N and 3 Ta; N to 1 Ta; N to 3 Ta"}, "after": {"eV_against_the_top_on_the_structures_mesh": -0.01, "parting_Ta1–N20_Å": 3.53, "bonded": "Ta to 2 N and 3 Ta; N to 1 Ta; N to 3 Ta"}}, "at_the_top": {"bonds_to_the_slab_Å": {"Ta1–N(s)": [1.96, 2.17], "Ta1–Ta(s)": [2.93, 2.99, 3.05], "N15–Ta(s)": [2.23], "N20–Ta(s)": [2.06, 2.25, 2.56]}, "own_bonds_Å": {"Ta1–N6": 2.03, "C2–N6": 1.46, "N6–C7": 1.46, "Ta1–N15": 2.16, "C11–N15": 1.48, "N15–C16": 1.48}, "bader_charge_e": -0.46, "bader_charges_e": {"Ta1": 1.72, "C2": 0.34, "N6": -1.15, "C7": 0.34, "C11": 0.3, "N15": -1.2, "C16": 0.26, "N20": -1.41}, "work_function_eV": {"clean": 4.28, "with_it": 3.32}, "d_band_centre_of_the_bonded_atoms_when_clean_eV": 0.92, "largest_move_of_a_slab_atom_Å": 0.14, "wavenumbers_cm-1": "23 46 69 81 89 95 121 136 155 173 183 199 213 242 250 265 282 313 343 351 424 480 528 556 693 771 865 944 1015 1026 1055 1059 1096 1107 1112 1115 1195 1219 1376 1377 1387 1400 1408 1413 1424 1424 1433 1448 1449 1458 2841 2868 2874 2895 2905 2913 2922 2938 2959 2989 3021 3067 3328"}}, "doubts": ["Some of these results are doubtful; see the notes after them."], "notes_on_the_results": {"doubts": ["On a rigid slab the saddle has no imaginary mode, so its lowest one is left out of the rates."]}, "run_times": ["a search for a fragment's poses with the learned potential PET-MAD (117 atoms): 895 s on 16 vCPUs (AMD EPYC).", "a search for a step's saddles with the learned potential PET-MAD (117 atoms): 2,259 s on 16 vCPUs (AMD EPYC).", "rev-vdW-DF2 search for a saddle and its ends in our DFT code, with the learned potential PET-MAD choosing the steps (117 atoms): 7,832 s on 16 vCPUs (AMD EPYC).", "rev-vdW-DF2 relaxation of a slab in our DFT code (96 atoms): 72 s on 16 vCPUs (AMD EPYC).", "rev-vdW-DF2 single point on a slab in our DFT code, with a search for lower electronic states, 3 runs (96 to 117 atoms): 88 to 941 s each on 16 vCPUs (AMD EPYC, Intel Xeon).", "r²SCAN+rVV10 single point on a slab in our DFT code, with a search for lower electronic states, 2 runs (96 to 117 atoms): 280 to 371 s each on 16 vCPUs (AMD EPYC).", "optB88-vdW single point on a slab in our DFT code, with a search for lower electronic states, 2 runs (96 to 117 atoms): 127 to 407 s each on 16 vCPUs (Intel Xeon).", "RPBE single point on a slab in our DFT code, with a search for lower electronic states, 2 runs (96 to 117 atoms): 103 to 147 s each on 16 vCPUs (Intel Xeon).", "searches for saddles and their ends with a learned potential, and not DFT (117 atoms): 45 s on one shared H100.", "rev-vdW-DF2 force constants of an adsorbate by finite differences in our DFT code, 4 runs (117 atoms): 792 to 2,642 s each on 16 vCPUs (AMD EPYC, Intel Xeon)."]}